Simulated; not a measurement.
{"formula": "Ba4Mn3O10", "space_group": "Cmce", "property": "a calculation that gave no result", "of": {"calculation": "a search for hops in a learned potential", "settings": {"ion": "O", "by": "interstitial"}}, "method": {"name": "a search for hops in a learned potential, for the crystal as relaxed in r²SCAN+U (U = 1.7 eV on Mn)", "program": "UPET 0.3.1, and the DFT code"}, "notes": ["The remaining notes are on the crystal's structure and ground state.", "In our tests on oxides, the gap in r²SCAN with a U missed measured ones by 0.5 eV on average, and was about as often too wide as too narrow.", "r²SCAN+U can choose the wrong magnetic order, or give one to a crystal that really has none."], "caution": "The crystal's structure or ground state is in some doubt; see the notes after the results.", "structure": {"cell": {"a": 5.692, "b": 13.131, "c": 12.782}, "sites": [["Ba", "8f", 0, 0.0385, 0.3587], ["Ba", "8f", 0, 0.2442, 0.111], ["Mn", "4a", 0, 0, 0], ["Mn", "8f", 0, 0.1239, 0.8472], ["O", "8e", 0.25, 0.383, 0.25], ["O", "8f", 0, 0.0331, 0.1447], ["O", "8f", 0, 0.2384, 0.3535], ["O", "16g", 0.2193, 0.1027, 0.9619]], "relaxed_in": "r²SCAN+U (U = 1.7 eV on Mn)", "starting_structure": "a calculated one from the Materials Project"}, "ground_state": {"method": "r²SCAN+U", "program": "dft", "energy_above_hull_meV_per_atom": 0, "magnetic_order": "antiferromagnetic"}, "notes_on_the_results": {"notes": ["No barrier is given for interstitial O, since the search in the learned potential failed to reach the saddle of a hop that may decide the barrier. So DFT had no sound path to calculate. The search ran in the learned potential PET-OMat, in a supercell of 102 atoms that repeats every 10.8 Å, with the crystal's lattice held. The interstitial and its saddles were then relaxed again in a cell of 306 atoms (16.7 Å), whose energies are given. The potential has no notion of charge. The interstitial can rest in several forms. Form A is at (0.11, 0.19, 0.29), with 1 O at 1.46 Å. Form B, which is 0.35 eV higher, is at (0.07, 0.20, 0.41), with 1 O at 1.45 Å. Form C, which is 0.54 eV higher, is at (0.11, 0.10, 0.20), with 1 O at 1.44 Å. Form D, which is 0.70 eV higher, is at (0.31, 0.18, 0.55), with 1 Mn at 1.91 Å and 1 O at 1.43 Å. Form E, which is 0.74 eV higher, is at (0.18, 0.20, 0.77), with 1 Mn at 1.88 Å and 1 O at 1.45 Å. Form F, which is 0.78 eV higher, is at (0.13, 0.13, 0.74), with 1 Mn at 1.84 Å and 1 O at 1.43 Å. Energies are counted from the interstitial's lowest form. The interstitial's lowest hops are one from form A to form B, in which 2 atoms move together, by 1.21 and 0.96 Å, with its saddle at 0.57 eV; one from form E to form F, of 1.21 Å, at 0.92 eV; one from form A to form A, of 1.87 Å in the ac plane, at 0.96 eV; one from form A to form D, in which 2 atoms move together, by 3.18 and 1.21 Å, at 1.35 eV; one from form C to form D, in which 2 atoms move, but not in step, by 3.36 and 1.25 Å, at 1.35 eV. Of 80 candidate hops, 22 were followed to a saddle. As the potential relaxes them, without DFT, the hops that it followed to a saddle cross the crystal along a at 1.37 eV, which is at best an upper limit. That figure doesn't count as a value. Halfway along, and roughly relaxed by the potential in the smaller cell, 4 hops whose saddles weren't reached lie at 0.03 eV (though its saddle is probably over 0.74), 0.54 eV (though its saddle is probably over 0.74), 0.78 eV and 0.79 eV. The search broke down there, so that is no result. Their bands had their highest images at 2.08 eV, 28.95 eV, 16.68 eV and 14.48 eV when given up, which is no result either. Every barrier, place, length and energy here, but the perfect crystal's, comes from structures that the learned potential relaxed and DFT didn't. Fixed settings of the search for hops, unless a run says otherwise: BFGS relaxes the defect's forms to 0.015 eV/Å or for 150 steps, whichever comes first. Each hop is first relaxed halfway along, in up to 5 of the roomiest ways past the atoms in between. Only hops that may bear on a barrier, and a few more, get a band, by one of those ways. Another way gets one only if its middle lies below that band's top, so a lower way can be missed. A band starts with 5 to 9 images between its ends, and has springs of 1 eV/Å² and the improved tangent. FIRE moves it to 0.3 eV/Å or for 25 steps, and then, with its top image climbing and looser limits for the others, to 0.04 eV/Å or for 80 steps. A band that passes a resting place is split there. A top image that hasn't settled is then moved on its own, by BFGS. A hop is given up if its ends relax to other places, if over 0.12 eV/Å is left on its top image, or if an atom jumps over 2.2 Å between images. In a larger cell BFGS relaxes each form and saddle to 0.01 eV/Å or for 110 steps, with a saddle kept from moving along its unstable mode, or along its band if none is found. It counts as lost there if its fastest atom's distance to one of its 4 nearest neighbours changes by over 0.3 Å. Any band still running 120 minutes into the search is stopped, and so is any relaxation at 180 minutes. Fixed settings of the denser bands in PET-OMat: up to 12 hops that still have no saddle, and may decide the easiest path or the barrier that was asked for, get such bands from two starts, and keep the lower. Those have 7 to 35 images between their ends, whatever number the run has set, and springs of 5 eV/Å². FIRE moves them whole for up to 250 steps, and only then do their top images climb, by BFGS. They are given up 220 minutes into the search, and in this potential the search's other two limits on time are 180 minutes longer than usual. Within one search, any second potential only recalculates the energies, with no atom moved, and its figures aren't given here.", "The remaining notes are on the crystal's structure and ground state.", "In rougher runs, whose k-points may differ, another magnetic order lies only 2.0 meV per Mn above the one that is given, and has a gap in r²SCAN+U that is about 0.3 eV narrower."]}, "run_times": {"this_calculation": ["The learned potential PET-OMat, relaxations and nudged elastic bands for an interstitial's hops, then single points of the smaller cell in MACE-MPA-0 (103 atoms, at least 22 paths, minima and saddles relaxed again with 307 atoms): 5.1 h on 16 vCPUs (AMD EPYC)."]}}